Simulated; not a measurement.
{"formula": "TlNbV2O8", "space_group": "Pnma", "property": "band gap", "method": {"name": "HSE06, without phonons or spin–orbit coupling, but for the values that name the coupling", "program": "dft", "known_error": "In our tests on 25 oxides of early transition metals to which it gave 2 to 4 eV, HSE06 missed the measured gap, mostly an edge of absorption, by 0.4 eV on average, and was usually too wide."}, "notes": ["HSE06's band edges were sought on its k-mesh, at points where the ground state's bands lie at or near their edges, and where its own levels pointed to a narrower gap. So a place that symmetry doesn't fix is usually taken from those bands, and is only rough.", "The change that spin–orbit coupling makes to the gap is from HSE06 made self-consistent with it.", "Coordinates of k are in the reciprocal axes of the conventional cell."], "structure": {"cell": {"a": 15.041, "b": 5.603, "c": 8.815}, "sites": [["Tl", "4c", 0.1185, 0.25, 0.069], ["Nb", "4c", 0.3763, 0.25, 0.1752], ["V", "4c", 0.2153, 0.25, 0.48], ["V", "4c", 0.476, 0.25, 0.793], ["O", "4c", 0.1316, 0.25, 0.3655], ["O", "4c", 0.3119, 0.25, 0.3677], ["O", "4c", 0.3946, 0.25, 0.6731], ["O", "4c", 0.4371, 0.25, 0.9765], ["O", "8d", 0.0427, -0.0001, 0.7455], ["O", "8d", 0.2083, 0.5066, 0.5915]], "relaxed_in": "r²SCAN", "starting_structure": "a calculated one from the Materials Project"}, "values": {"band_gap_eV": 3.66, "gap_type": "indirect", "valence_top_at": "zone-boundary point k = (0, 0.5, 0)", "conduction_bottom_at": "near k = (0, 0.26, 0)", "least_direct_gap_eV": 3.7, "least_direct_gap_at": "near k = (0, 0.33, 0)", "band_gap_with_spin_orbit_eV": 3.65, "least_direct_gap_with_spin_orbit_eV": 3.69}, "ground_state": {"method": "r²SCAN", "program": "dft", "energy_above_hull_meV_per_atom": 0, "band_gap_eV": 2.82, "band_gap_with_spin_orbit_eV": 2.81, "magnetic_order": "none"}, "notes_on_the_results": {"notes": ["At their nearest, the two edges' k-points lie 0.27 Å⁻¹ apart."]}, "run_times": {"this_property": ["HSE06 single point with band energies (48 atoms, 18 k-points, bands at 8 k-points): 2.0 min on 32 vCPUs (Intel Xeon).", "HSE06 single point with band energies (48 atoms, 6 k-points, bands at 3 k-points): 37 s on 16 vCPUs (Intel Xeon).", "HSE06+SOC single point with band energies (48 atoms, 6 k-points, bands at 3 k-points): 5.8 min on 32 vCPUs (Intel Xeon).", "Together these used 4.4 vCPU-hours."]}}